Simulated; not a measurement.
{"formula": "C4H11NO6P2", "space_group": "P-1", "property": "orbital make-up of the electronic states", "method": {"name": "r²SCAN+rVV10, with Löwdin's projections of the states", "program": "our DFT code", "known_error": "In our tests on 61 crystals, our DFT code and VASP agreed within 0.05 eV on a centre and 1 point on a share nine times in ten, but another choice of orbitals often changes a share by 10 to 60% of itself, and typically moves a centre by 0.1 eV, or by 0.3 for an early metal's d and 0.7 for a metal's p."}, "notes": ["Our DFT code projects the states on free atoms' orbitals, made orthogonal by Löwdin's method, and our own script averages over energy, so counts and shares are approximate.", "A shell's centre is the mean energy of the middle 80% of its filled states, over all its element's atoms, and its marks are the means around their 10% and 90% points. Its count includes its share of the bonds, so a formally empty shell has one too.", "What a shell has below the lowest energy that is counted, as in the 2s bands of N, O and F, is left out, so its count can be short.", "Energies are from the valence-band top, and states are counted down to −12 eV. A shell may have gaps between its marks, so its centre is a mean and needn't be a level. Weight in a distant band can pull a mark far out, and the centre too.", "The shares of the highest filled and the lowest empty state are means over any states that are degenerate with them. Those within 0.3 eV can differ, since a flatter band nearby can outweigh that state.", "The remaining notes are on the crystal's structure and ground state.", "In a crystal of molecules, the gap in r²SCAN+rVV10 was typically 35 to 45% narrower than by G₀W₀ in our tests."], "caution": "Some of these results are doubtful; see the notes after them.", "values": {"filled_shells": {"C 2p": {"electrons_per_atom": 3.0, "centre_eV": -3.85, "lower_mark_eV": -8.3, "upper_mark_eV": -1.2}, "H 1s": {"electrons_per_atom": 0.6, "centre_eV": -5.3, "lower_mark_eV": -9.3, "upper_mark_eV": -1.7}, "P 3p": {"electrons_per_atom": 1.3, "centre_eV": -5.26, "lower_mark_eV": -8.4, "upper_mark_eV": -2.4}, "O 2p": {"electrons_per_atom": 5.0, "centre_eV": -2.84, "lower_mark_eV": -7.3, "upper_mark_eV": -0.7}, "N 2p": {"electrons_per_atom": 3.6, "centre_eV": -6.34, "lower_mark_eV": -9.0, "upper_mark_eV": -2.6}}, "shares_within_0.3_eV_of_the_valence_band_top_percent": {"O 2p": 74, "C 2p": 16, "H 1s": 4, "N 2p": 2, "P 3p": 1, "the rest": 4}, "shares_within_0.3_eV_of_the_conduction_band_bottom_percent": {"H 1s": 37, "C 2p": 10, "P 3p": 4, "O 2p": 4, "N 2p": 1, "the rest": 44}, "shares_of_the_highest_filled_state_percent": {"O 2p": 75, "C 2p": 16, "H 1s": 5, "N 2p": 1, "P 3p": 1, "the rest": 3}, "shares_of_the_lowest_empty_state_percent": {"H 1s": 40, "C 2p": 8, "O 2p": 3, "P 3p": 2, "N 2p": 1, "the rest": 45}}, "structure": {"cell": {"a": 6.648, "b": 7.637, "c": 8.493, "alpha": 78.93, "beta": 86.07, "gamma": 72.78}, "sites": [["C", "2i", 0.0846, 0.0957, 0.2417], ["C", "2i", 0.2482, 0.3319, 0.2742], ["C", "2i", 0.2782, 0.0739, 0.1335], ["C", "2i", 0.4108, 0.168, 0.2092], ["H", "2i", 0.0529, 0.9208, 0.8095], ["H", "2i", 0.0469, 0.6231, 0.8362], ["H", "2i", 0.0567, 0.6723, 0.6384], ["H", "2i", 0.0862, 0.2505, 0.6778], ["H", "2i", 0.1186, 0.0058, 0.3588], ["H", "2i", 0.2324, 0.1458, 0.0115], ["H", "2i", 0.3599, 0.9277, 0.133], ["H", "2i", 0.3722, 0.6626, 0.4976], ["H", "2i", 0.4321, 0.4512, 0.8781], ["H", "2i", 0.5028, 0.0701, 0.3071], ["H", "2i", 0.479, 0.7816, 0.8755], ["P", "2i", 0.233, 0.5598, 0.1469], ["P", "2i", 0.3028, 0.3364, 0.4833], ["O", "2i", 0.0398, 0.7033, 0.19], ["O", "2i", 0.1921, 0.2014, 0.5856], ["O", "2i", 0.2326, 0.5314, 0.5171], ["O", "2i", 0.24, 0.5319, 0.9744], ["O", "2i", 0.4386, 0.6005, 0.1895], ["O", "2i", 0.4552, 0.7547, 0.4982], ["N", "2i", 0.0386, 0.2937, 0.2641]], "relaxed_in": "r²SCAN+rVV10", "starting_structure": "a measured one from the Crystallography Open Database"}, "ground_state": {"method": "r²SCAN+rVV10", "program": "our DFT code", "energy_above_hull_meV_per_atom": 91, "magnetic_order": "none"}, "notes_on_the_results": {"notes": ["The rest of the states lies in shells that aren't named, such as most elements' outer s, or in no orbital, as between the atoms. At the conduction-band bottom it is so large that the named shells are a poor description."]}, "run_times": {"this_property": ["Our DFT code, r²SCAN+rVV10 single point with density of states (48 atoms, 48 k-points, 504-point k-mesh for the density of states): 93 s on 16 vCPUs (AMD EPYC)."]}}